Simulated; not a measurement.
{"property": "adsorption energy", "adsorbate": "SiCl4", "adsorbate_name": "silicon tetrachloride", "adsorbate_formula": "Cl4Si", "surface": "bare amorphous Al₂O₃", "series": ["Adsorption of the chlorosilanes on bare amorphous Al₂O₃, changing the number of Cl", "Adsorption of the compounds MCl4 on bare amorphous Al₂O₃, changing the central atom M", "Adsorption of SiCl4 on bare Al₂O₃, changing its form and face", "Adsorption of SiCl4 on amorphous Al₂O₃, changing how the surface is ended"], "definition": "The energy of the slab with one adsorbate, less those of the relaxed clean slab and the free adsorbate, so that a negative one means binding. It has no zero-point, thermal or spin–orbit term.", "method": "Plane-wave PAW DFT, with a dipole correction and Gaussian smearing of 0.01 eV, extrapolated to none. r²SCAN+rVV10 relaxed the slabs at a cutoff of 570 eV with the Γ point. rev-vdW-DF2, RPBE-D3, HSE06-D3 and ωB97M-V are self-consistent single points on those structures, at 510 eV (570 for ωB97M-V). D3 is the dftd3 library's, with zero damping for RPBE and Becke–Johnson damping for HSE06. The free adsorbate is in a box, at Γ. The DFT code's cutoffs are the middle of a smooth edge, and its single points have its search for lower electronic states. The slab's runs have no spin, and that with the adsorbate was tested for a magnetic state.", "slab": "The slab was cut from a glass that the learned potential PET-MAD-S 1.6 quenched from the melt, and that r²SCAN+rVV10 relaxed to zero stress. Its lower part is held, and carries three split water molecules. That potential placed the water, and annealed the slab, and r²SCAN+rVV10 then chose among several forms. Its cell has 36 Al, 57 O and 6 H, and one adsorbate on one side, which is 0.90 per nm².", "search": "The learned potential PET-MAD with D3 and another learned potential proposed poses from 208 starts and 48 further moves. DFT took a few steps in 11 trials, and went on to relax 6. The search was for the whole molecule, and didn't look for its reactions, whose products may lie much lower. Starts were put in contact, so a barrier may lie between the gas and a structure here.", "known_errors": "Against 25 measured energies of small molecules on bare MgO, TiO₂ and ZnO, r²SCAN+rVV10 passed our check. It missed them by 0.12 eV on average (20% of their mean), always binding too strongly, and changes between like cases by 0.08 eV (23%). The other methods' errors in the energies were 9% in rev-vdW-DF2, 17% in RPBE-D3, 24% in HSE06-D3 and 19% in ωB97M-V. None of those adsorbates had Cl or Si, so this case counts as unchecked. In 76 adsorptions of molecules on silicon and, less often, its oxide and nitride, mostly weak ones, the mean differences from our values corrected to CCSD(T) were 8% (0.05 eV) for r²SCAN+rVV10, 10% for rev-vdW-DF2, 12% for ωB97M-V, 15% for RPBE-D3 and 17% for HSE06-D3. In 70 random cases, two searches that were at least as thorough as this one differed by over 0.05 eV in five (by up to 1.2 eV, or about 50%), and in a sixth only one of them found a minimum with the molecule whole. So a lower structure is missed in a few per cent or more. In 25 cases, 1.3 to 2 times the area moved the energy by 0.02 eV on average (1%), and 0.19 at most. In 27 cases on nine crystalline faces, a slab half as thick again moved it by 0.01 eV on average (1%) and 0.08 at most, but on rutile TiO₂(110) the thickness moved it by up to 0.3 eV (12%). ", "notes": ["This is one patch of 1.1 nm² of one glass, whose sites differ from each other and from other patches'."], "adsorption_energy_eV": {"r²SCAN+rVV10": -0.65, "rev-vdW-DF2": -0.56, "RPBE-D3": -0.53, "HSE06-D3": -0.8, "ωB97M-V": -0.71}, "agreement": "The 5 functionals agree on the sign. They span 0.27 eV, or 42% of r²SCAN+rVV10's value.", "lower_product_from_another_start": {"about": "So in r²SCAN+rVV10 the whole adsorbate is at best metastable. The barrier to this wasn't calculated and may be high, and other products may lie lower.", "binding": "It is split into Cl2Si (bonded to the surface's O) and 2 × Cl (bonded to the surface's Al). Within the adsorbate 2 Si–Cl bonds opened. Within the slab 1 Al–O bond opened and 2 Al–O bonds formed.", "energy_from_the_same_zero_eV": {"r²SCAN+rVV10": -3.03, "rev-vdW-DF2": -2.68, "RPBE-D3": -2.52, "HSE06-D3": -3.19, "ωB97M-V": -3.11}}, "log10_of_the_desorption_rate_per_s": {"about": "Only an estimate, which takes the binding energy for the barrier. Its prefactor of 1e16 per second is assumed, and could be off by two or three powers of ten. Each 0.1 eV of error in the energy is about another, and r²SCAN+rVV10 mostly binds too strongly, so the true rate is probably higher, and may lie outside the range. A reaction may come first.", "150 °C": {"r²SCAN+rVV10": 8, "range_over_the_functionals": [6, 10]}, "300 °C": {"r²SCAN+rVV10": 10, "range_over_the_functionals": [9, 11]}}, "in_r²SCAN+rVV10": {"geometry": {"about": "A bond here is a distance within 0.4 Å of the sum of two covalent radii, or 0.3 Å with H, and a partial one within about 0.7 Å.", "binding": "Its Cl is near enough to the surface's Al for a long or partial bond. Within the slab 1 Al–O bond formed.", "bonds_to_the_surface": {"adsorbate Cl (which had bonds to 1 Si) to surface Al (which had bonds to 4 O)": {"ang": [2.75], "bond_index_ICOBI": [0.23]}}, "height_of_its_lowest_Cl_over_the_outermost_O_ang": 0.96, "its_most_changed_bonds_free_and_adsorbed_ang": {"Si–Cl": [[2.022, 2.077], [2.022, 2.005], [2.022, 2.015], [2.022, 2.021]]}, "largest_move_in_the_slab_but_for_H_ang": {"O": 0.58}, "shortest_distance_to_its_periodic_images_ang": 7.12}, "parts_of_the_energy_eV": {"straining_the_slab": 0.13, "straining_the_adsorbate": 0.04, "joining_the_two_in_those_shapes": -0.82}, "rVV10's_term_within_the_whole_eV": -0.37, "bader_charges_e": {"net_on_the_adsorbate's_atoms": 0.01, "at_its_closest_bonds_before_and_after": {"adsorbate Cl (which had bonds to 1 Si)": [-0.76, -0.78], "surface Al (which had bonds to 4 O)": [2.56, 2.56]}}, "dipole_of_the_free_adsorbate_debye": 0.0, "shift_of_the_vacuum_level_on_adsorption_eV": -0.63, "vibrations": {"about": "Harmonic and unscaled. The slab is fixed. Modes against the surface are rough, and those under 100 cm⁻¹ aren't listed.", "free_per_cm": [614, 611, 611, 416, 218, 218, 218, 145, 145], "adsorbed_per_cm": [635, 620, 553, 406, 229, 221, 214, 161, 155], "change_of_zero_point_energy_on_adsorption_eV": 0.02}, "other_relaxed_structures": [{"binding": "1 of its Cl is bonded to 1 Al of the surface.", "closest_bonds": ["adsorbate Cl (which had bonds to 1 Si) to surface Al (which had bonds to 3 O), 2.58 Å"], "energy_from_the_same_zero_eV": -0.58}], "structure": {"about": "In Å, from the slab's nearest atom, with z along the outward normal.", "cell_ang": [[10.363, 0.0, 0.0], [-0.074, 10.699, 0.0], [0.0, 0.0, 31.0]], "adsorbate": ["Si -0.03 -1.74 3.14", "Cl -0.39 -1.56 5.12", "Cl -0.09 -3.66 2.58", "Cl -1.54 -0.68 2.18", "Cl 1.72 -0.84 2.68"], "nearest_atoms_of_the_slab": ["Al 0.00 0.00 0.00", "O 0.34 -1.72 -0.07", "O 0.07 -6.50 1.21", "O -0.06 1.63 0.50", "O -3.81 -0.83 -0.32", "O 1.62 0.32 -0.73", "O -2.69 2.02 0.05", "Al -0.81 -2.72 -0.86", "O -2.33 -3.39 -0.28", "O -1.23 0.08 -1.40", "Al -2.89 0.61 -1.00", "Al 1.66 -6.33 0.72", "O -0.14 -4.34 -1.13", "O 2.87 -5.18 0.70"]}}, "orbital_levels_from_the_vacuum_eV": {"about": "A thin slab's edges differ from a thick crystal's, and may be those of either face. An empty level within 1.2 eV of the vacuum is left out.", "r²SCAN+rVV10": {"clean_slab_over_the_whole_zone": {"highest_filled": -7.2, "lowest_empty": -2.87}, "free_adsorbate": {"highest_filled": -8.47, "lowest_empty": -1.39}, "with_the_adsorbate_on_the_mesh": {"highest_filled": -6.65, "lowest_empty": -2.25, "shares_of_those_on_the_adsorbate": [0.0, 0.09]}}, "HSE06": {"clean_slab_over_the_whole_zone": {"highest_filled": -8.03, "lowest_empty": -2.64}, "free_adsorbate": {"highest_filled": -9.15, "lowest_empty": -1.26}, "with_the_adsorbate_on_the_mesh": {"highest_filled": -7.5, "lowest_empty": -2.03, "shares_of_those_on_the_adsorbate": [0.0, 0.1]}}}, "runs_below": "They are those on the slab with its adsorbate, and any that ran out of memory. The references' had like inputs, and are left out with their warnings. The first steps were stopped after six on purpose, which the DFT code can call a failure.", "run_times": ["relaxations with a learned potential, and not DFT (104 atoms): 9 s on one shared H100.", "search for poses with the learned potential PET-MAD-S 1.6.0 and D3 (104 atoms): 1,329 s on 16 vCPUs (AMD EPYC).", "r²SCAN+rVV10 first steps from several poses in the DFT code, 4 runs (104 atoms): 41 to 320 s each on 8 vCPUs (AMD EPYC).", "r²SCAN+rVV10 relaxation, 5 runs (104 atoms): 36 to 238 s each on 8 vCPUs (AMD EPYC).", "r²SCAN+rVV10 forces at displaced structures, for vibrations, in the DFT code (104 atoms): 792 s on 8 vCPUs (AMD EPYC).", "r²SCAN+rVV10 single point, 4 runs (104 atoms): 82 to 158 s each on 8 vCPUs (AMD EPYC, Intel Xeon).", "rev-vdW-DF2 and RPBE single points, 2 runs (104 atoms): 51 to 69 s each on 8 vCPUs (AMD EPYC, Intel Xeon).", "HSE06 single point, 2 runs (104 atoms): 14 to 15 s each on one H200.", "ωB97M-V single point, 2 runs (104 atoms): 20 to 26 s each on one H200."]}